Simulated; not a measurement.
{"title": "Diffusion of Mg through RhAl, by Rh vacancies", "series": ["Guests in RhAl, on the Rh site", "Mg in intermetallic compounds, on a host atom's site"], "method": "Plane-wave PAW DFT in our DFT code, in a neutral periodic cell of the ideal crystal, of fixed size, at 0 K, with no zero-point energy or spin–orbit coupling. The learned potential PET-OMat-S 1.0 proposed starting structures, and gives none of the values. r²SCAN relaxed them with quicker settings: a 2×2×2 k-mesh, a smearing of 0.2 eV, coarser grids, larger cores for a host's late metals, and plane waves that fade out around 390 eV. r²SCAN's energies are single points at those structures, on a 8×8×8 mesh (interpolated from a coarser one) with that cutoff at 450 eV and a search for lower electronic and magnetic states, and are extrapolated from a smearing of 0.1 eV to none. PBEsol, RPBE and optB86b-vdW gave single points on the coarse mesh, with spin only where r²SCAN has moments and with those structures stretched to each one's own lattice, and take r²SCAN's correction for the mesh.", "search": "The potential found 7 forms and tried 34 paths between them. r²SCAN then made 8 relaxations, screened the saddles that could matter by single points, and made 4 climbing-image elastic bands, from bent starts. No saddle's vibrations were calculated. The search allows one vacancy, within 5.4 Å of the guest, and at most one host atom on a wrong site, so it leaves out clusters of vacancies. This is diffusion through the perfect lattice, while in a real film grain boundaries are often much faster.", "definitions": "The migration barrier is the highest saddle of the lowest path found on which the guest can travel without end, over the defect's lowest form. The pair has to travel as a whole, so the vacancy must also get round the guest, or leave it and come back. A binding energy is positive where the two attract. The activation energies are the highest saddle over the lone guest on its site, with and without the cost of making the vacancy, and hold at low temperature while few guests are paired. But where a vacancy costs less than the binding energy, most guests on these sites are paired in equilibrium, so the one with equilibrium vacancies counts from the pair, and equals the migration barrier. Clusters aren't allowed for. A guest that prefers another sort of site has to pay that difference too. A removed host atom goes to a reservoir at either of two limits. Each is where the host meets that pure element (face-centred cubic Rh; face-centred cubic Al) or, if that comes first, where the other element's vacancies cost nothing. Each method has its own limits, which are named as in r²SCAN. These are outer bounds, which ignore antisites, the host's other compounds and any that the guest would form. A relaxation volume is by how much the defect would swell a free crystal, and directions are on the conventional cell's three axes.", "known_errors": "Against measurements, the main method's activation energies with equilibrium vacancies, taken at a pure element's chemical potential or midway between the two and not at these records' narrower limits, were 51% off on average (2.25 eV, and at worst 101% too high, for Mo in MoSi₂) for 10 cases in TiC, ZrC, NbC, NiAl, MoSi₂, TiSi₂, CoSi₂ and TiN, and 9 were too high. That misses our mark for the values. The other functionals erred alike. The cell's size and the search's limits explain a part. The rest, which wasn't tested, is probably that real samples are off stoichiometry, and diffuse by clusters of defects or along boundaries. So diffusion in a real film may be many decades faster. The barrier wasn't checked apart from the other terms. In tests, a final mesh 1.6 times as dense moved 9 barriers by 0.01 eV on average (0.4% of their size, and 0.03 eV at most), and 21 vacancies' formation energies by 0.03 eV on average (1.4% of their size, and 0.13 eV at most). Cells of twice the size moved 14 barriers by 0.09 eV on average (3.0% of their size, and 0.39 eV at most), and 12 vacancies' formation energies by 0.07 eV on average (2.3% of their size, and 0.29 eV at most). VASP in our DFT code's place moved 7 barriers by 0.01 eV on average (0.3% of their size, and 0.02 eV at most), and 4 vacancies' formation energies by 0.01 eV on average (0.3% of their size, and 0.02 eV at most). The search can miss a lower path or form. Of 53 routes that a test searched again, twice as hard and with other potentials, 4 ended with a saddle or a resting form over 0.1 eV lower, and 2 with one that much higher, by up to 23% of the barrier. Binding energies are less sure in proportion. The denser mesh moved 7 of them by 0.03 eV on average (9% of their size, and 0.06 eV at most), and the larger cells moved 10 by 0.04 eV (10%, and 0.14 eV at most).", "doubts": ["Some of these results are doubtful; see the notes after them."], "host": {"name": "RhAl", "structure": "CsCl type", "space_group": "Pm-3m (221)", "r²SCAN lattice constants, Å": [2.979, 2.979, 2.979], "r²SCAN bulk modulus, GPa": 213, "supercell": "108 sites, at least 12.64 Å from their images", "formation energy, eV per atom": {"r²SCAN": -1.16, "PBEsol": -1.09, "RPBE": -1.06, "optB86b-vdW": -1.07}, "r²SCAN mean Bader charges, e": {"Rh": -2.15, "Al": 2.15}, "r²SCAN chemical potentials, in eV from the pure elements'": {"Rh-rich (where Al vacancies cost nothing)": {"Rh": -0.2, "Al": -2.13}, "Al-rich (where Rh vacancies cost nothing)": {"Rh": -1.98, "Al": -0.34}}}, "values": {"migration barrier, eV": {"r²SCAN": 3.76, "PBEsol": 3.68, "RPBE": 3.32, "optB86b-vdW": 3.5}, "vacancy's formation energy, eV": {"against pure Rh": {"r²SCAN": 1.98, "PBEsol": 1.94, "RPBE": 1.82, "optB86b-vdW": 1.85}, "Rh-rich (where Al vacancies cost nothing)": {"r²SCAN": 1.78, "PBEsol": 1.94, "RPBE": 1.59, "optB86b-vdW": 1.73}, "Al-rich (where Rh vacancies cost nothing)": {"r²SCAN": 0.0, "PBEsol": 0.0, "RPBE": 0.0, "optB86b-vdW": 0.0}}, "activation energy with equilibrium vacancies, eV": {"Rh-rich (where Al vacancies cost nothing)": {"r²SCAN": 5.33, "PBEsol": 5.42, "RPBE": 4.72, "optB86b-vdW": 5.04}, "Al-rich (where Rh vacancies cost nothing)": {"r²SCAN": 3.76, "PBEsol": 3.68, "RPBE": 3.32, "optB86b-vdW": 3.5}}, "binding energy of the lowest pair, eV": {"r²SCAN": 0.21, "PBEsol": 0.2, "RPBE": 0.19, "optB86b-vdW": 0.2}, "activation energy at a fixed concentration of vacancies, eV": {"r²SCAN": 3.55, "PBEsol": 3.48, "RPBE": 3.13, "optB86b-vdW": 3.31}, "r²SCAN binding energy of a pair 5.16 Å apart, eV": 0.13, "the path's highest hop that moves the guest": {"in which": "an atom of Al moves 2.37 Å and the guest moves 2.36 Å", "its top over the lowest pair, eV": {"r²SCAN": 1.61, "PBEsol": 1.51, "RPBE": 1.39, "optB86b-vdW": 1.45}}, "directions": "That barrier is for travel in all three dimensions.", "agreement": "r²SCAN, PBEsol, RPBE and optB86b-vdW put the migration barrier from 3.32 to 3.76 eV, a spread of 12% of r²SCAN's value."}, "rates": {"about": "Each is log₁₀ of a rate in s⁻¹, as ν exp(−E/kT) with that functional's energy. ν is 4.3 THz, the frequency in a sine-shaped well of the limiting hop's r²SCAN height, length and mass. That leaves out the entropy and the number of equivalent hops, which can add two or more decades, and an error of 0.1 eV is 0.75 decades at 400 °C.", "one pair's passages over the highest saddle": {"100 °C": {"r²SCAN": -38.1, "PBEsol": -37.1, "RPBE": -32.2, "optB86b-vdW": -34.7}, "400 °C": {"r²SCAN": -15.5, "PBEsol": -15.0, "RPBE": -12.2, "optB86b-vdW": -13.6}, "800 °C": {"r²SCAN": -5.0, "PBEsol": -4.7, "RPBE": -3.0, "optB86b-vdW": -3.8}}}, "the lowest form, in r²SCAN": {"form": "The guest is on a site of Rh, 0.05 Å from its centre. Empty site: Rh (4.2 Å from the guest).", "guest's nearest atoms' distances, Å": {"Al": [2.66, 2.66, 2.66, 2.66, 2.66, 2.66, 2.69, 2.69], "Rh": [2.93, 2.93, 2.94, 2.94, 2.99, 2.99]}, "guest's Bader charge, e": 1.59, "guest's Bader volume, Å³": 5.0, "guest's moment, μB": 0.0, "relaxation volume, Å³": 1.3, "atoms around the guest (x y z from it, Å)": "Al 1.50 1.54 -1.57; Al 1.50 -1.54 -1.57; Al 1.58 -1.44 1.58; Al -1.57 1.54 1.50; Al -1.57 -1.54 1.50; Al 1.58 1.44 1.58; Al -1.57 1.53 -1.57; Al -1.57 -1.53 -1.57; Rh -0.08 0.00 2.92; Rh 2.93 0.00 -0.08; Rh -0.03 2.94 -0.03; Rh -0.03 -2.94 -0.03; Rh -0.03 0.00 -2.99; Rh -2.99 0.00 -0.04"}, "the highest saddle, in r²SCAN": {"on a hop in which": "an atom of Rh moves 3.06 Å", "that atom's nearest atoms' distances, Å": {"Al": [2.29, 2.32, 2.32, 2.32]}, "guest's nearest atoms' distances, Å": {"Al": [2.57, 2.61, 2.64, 2.64, 2.67, 2.68, 2.7, 2.7], "Rh": [2.86, 2.92, 2.93, 2.98, 2.99, 3.09]}, "guest's Bader charge, e": 1.58, "guest's Bader volume, Å³": 4.9, "guest's moment, μB": 0.0, "relaxation volume, Å³": 7.8, "atoms around the guest (x y z from it, Å)": "Al 1.41 1.62 1.41; Al -1.51 -1.49 -1.52; Al -1.52 -1.46 1.59; Al 1.59 -1.46 -1.52; Al -1.50 1.63 -1.50; Al 1.64 -1.34 1.64; Al -1.51 1.62 1.54; Al 1.55 1.62 -1.51; Rh 0.03 -2.86 0.03; Rh 0.03 0.08 -2.92; Rh -2.92 0.08 0.03; Rh 0.01 0.09 2.98; Rh 2.99 0.09 0.02; Rh 0.01 3.09 0.01"}, "path": {"about": "Energies here are r²SCAN's with the quicker settings, over form A, which is the lowest with the final ones. These hops can be repeated without end, and each round advances the guest by 2.11 Å along [1 -1 0] on average.", "forms": {"A": {"energy, eV": 0.0, "form": "The guest is on a site of Rh, 0.05 Å from its centre. Empty site: Rh (4.2 Å from the guest)."}, "B": {"energy, eV": 0.07, "form": "The guest is on a site of Rh, 0.08 Å from its centre. Empty site: Rh (5.1 Å from the guest)."}, "C": {"energy, eV": 0.6, "form": "The guest is on a site of Al, 0.2 Å from its centre. Empty or shared site: Rh (2.4 Å from the guest). An atom of Al (2.7 Å from the guest) stands on a site of Rh."}}, "hops": [{"from": "A", "to": "B", "in which": "an atom of Rh moves 3.06 Å", "top, eV": 3.65}, {"from": "B", "to": "A", "in which": "an atom of Rh moves 3.06 Å", "top, eV": 3.65}, {"from": "A", "to": "C", "in which": "an atom of Al moves 2.37 Å and the guest moves 2.36 Å", "top, eV": 1.58}, {"from": "C", "to": "C", "in which": "an atom of Al moves 2.39 Å and an atom of Al moves 2.39 Å", "top, eV": 1.91}, {"from": "C", "to": "A", "in which": "an atom of Al moves 2.37 Å and the guest moves 2.36 Å", "top, eV": 1.58}]}, "notes_on_the_results": {"doubts": ["A host atom's hop limits the path, and atoms can take wrong sites well under its top. Cycles with two host atoms on wrong sites weren't tried, so the barrier is an upper bound."]}, "run_times": ["r²SCAN relaxation of the perfect supercell, in our DFT code (108 atoms): 87 s on 16 vCPUs (AMD EPYC).", "r²SCAN single points at the full cutoff, on the fine mesh with a search for lower electronic states, and on the coarse mesh, in our DFT code, 8 runs (107 to 108 atoms): 43 to 61 s each on one H100.", "single points in PBEsol, RPBE, optB86b-vdW, in our DFT code, 4 runs (107 to 108 atoms): 11 to 25 s each on one H100.", "relaxations of a reference crystal or molecule in each functional, in our DFT code, 8 runs (1 to 2 atoms): 5 to 16 s each on 8 vCPUs (AMD EPYC).", "a search for forms and paths with the learned potential PET-OMat-S 1.0, which only proposes structures (107 atoms): 523 s on 8 vCPUs (AMD EPYC).", "a stretch of the search for the lowest path, which is many r²SCAN relaxations and elastic bands, in our DFT code (107 atoms): 71 s on one H100.", "a search for single sites' forms with the learned potential PET-OMat-S 1.0, which only proposes structures, 2 runs (107 to 108 atoms): 50 to 233 s each on 4 vCPUs (AMD EPYC).", "r²SCAN relaxations of one site, in our DFT code, 2 runs (107 to 108 atoms): 32 to 37 s each on 8 vCPUs (AMD EPYC, AMD EPYC 9755)."]}